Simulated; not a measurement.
{"formula": "Na4Ag2AsP", "space_group": "Amm2", "property": "lattice thermal conductivity", "of": {"temperature_K": 300}, "method": {"name": "the phonons' Boltzmann equation with three-phonon, four-phonon and isotope scattering, and wave-like tunnelling between branches, on forces from r²SCAN", "program": "The DFT code, phono3py 4.13 and FourPhonon 1.3, with our own scripts for the force constants", "known_error": "In our test of r²SCAN near 300 K on 7 crystals with such strongly damped phonons, it was typically a factor of 1.4 from the measured value, and mostly too low."}, "notes": ["As and P are ordered here on sites with like surroundings, over which a real sample may mix them at random. The conductivity is the ordered model's. Scattering by disorder is left out, so the disordered alloy's may be several times lower, above all where it mixes unlike masses.", "The conductivity is a mean over directions, for the perfect lattice as it is at 0 K, whether or not that survives to this temperature.", "The force constants were fitted to the forces in 178 randomly displaced supercells, with Born charges found by perturbation theory with r²SCAN.", "The strongest bonds set the cubic forces' share, which says little of a loosely held atom.", "The carriers' medians are weighted by the heat that each mode carries, and that of the free path needn't be the product of the other two. These medians follow whichever modes still carry the heat, so more scattering can raise them.", "Branches are counted from the lowest at each wavevector.", "The phonons' mesh has 1,386 wavevectors, and a listed mode's share of the heat is that of all its equivalent wavevectors together. The modes nearest Γ also stand for the longer waves that the mesh misses, so their shares, and those of the lowest frequencies, depend on the mesh.", "Tunnelling between branches is in the conductivity, and is left out of the shares of the heat and of the medians.", "An element's sites are numbered in the order in which the structure lists them.", "Wavevectors q are in the reciprocal axes of the conventional cell."], "caution": "Some of these results are doubtful; see the notes after them.", "structure": {"cell": {"a": 5.578, "b": 8.704, "c": 7.273}, "sites": [["Na", "4d", 0, 0.1753, 0], ["Na", "4e", 0.5, 0.1766, 0.2859], ["Ag", "4c", 0.2507, 0, 0.6519], ["As", "2a", 0, 0, 0.3606], ["P", "2b", 0.5, 0, 0.9274]], "relaxed_in": "r²SCAN", "starting_structure": "a calculated one from the Open Quantum Materials Database"}, "values": {"conductivity_W_per_m_K": 1.4, "conductivity_by_axis_W_per_m_K": {"a": 1.6, "b": 1.2, "c": 1.3}, "isotopically_pure_conductivity_W_per_m_K": 1.4, "conductivity_in_100_nm_grains_W_per_m_K": 1.1, "conductivity_by_axis_within_one_100_nm_grain_W_per_m_K": {"a": 1.4, "b": 0.98, "c": 1.0}, "frequency_below_which_heat_is_carried_in_100_nm_grains_cm-1": {"50%": 48, "90%": 130}, "percent_of_heat_by_the_lowest_three_branches_in_100_nm_grains": 68, "lattice_thermal_diffusivity_mm2_per_s": 0.76, "isochoric_heat_capacity_MJ_per_m3_K": 1.8, "heat_carriers": {"median_free_path_nm": 11, "median_speed_km_per_s": 2.1, "median_lifetime_ps": 5.1, "percent_of_heat_capacity_that_carries_half_the_heat": 1.1}, "frequency_below_which_heat_is_carried_cm-1": {"50%": 42, "90%": 121}, "percent_of_heat_by_frequency_cm-1": {"0 to 20": 12, "20 to 40": 33, "40 to 60": 27, "60 to 80": 7, "80 to 100": 6, "100 to 120": 4, "120 to 140": 4, "140 to 160": 2, "over 160": 4}, "percent_of_heat_by_branch": {"1": 22, "2": 28, "3": 23, "4": 3, "5": 3, "6": 3, "7 to 24": 18}, "modes_that_carry_the_most_heat": [{"branch": 3, "at": "q = (0, 0, 1/9)", "equivalent_wavevectors": 2, "frequency_cm-1": 21, "speed_km_per_s": 4.1, "lifetime_ps": 30, "percent_of_heat": 2.5}, {"branch": 3, "at": "q = (0, 1/7, 0)", "equivalent_wavevectors": 2, "frequency_cm-1": 22, "speed_km_per_s": 3.9, "lifetime_ps": 27, "percent_of_heat": 2.3}, {"branch": 2, "at": "q = (1/11, 1/7, 1/9)", "equivalent_wavevectors": 8, "frequency_cm-1": 24, "speed_km_per_s": 3.0, "lifetime_ps": 14, "percent_of_heat": 2.1}, {"branch": 3, "at": "q = (1/11, 1/7, 1/9)", "equivalent_wavevectors": 8, "frequency_cm-1": 35, "speed_km_per_s": 3.9, "lifetime_ps": 8.3, "percent_of_heat": 2.0}, {"branch": 3, "at": "q = (0, 1/7, 1/9)", "equivalent_wavevectors": 4, "frequency_cm-1": 27, "speed_km_per_s": 3.4, "lifetime_ps": 18, "percent_of_heat": 1.9}, {"branch": 2, "at": "q = (0, 0, 1/9)", "equivalent_wavevectors": 2, "frequency_cm-1": 14, "speed_km_per_s": 2.7, "lifetime_ps": 50, "percent_of_heat": 1.9}, {"branch": 2, "at": "q = (0, 1/7, 1/9)", "equivalent_wavevectors": 4, "frequency_cm-1": 20, "speed_km_per_s": 2.6, "lifetime_ps": 29, "percent_of_heat": 1.8}, {"branch": 2, "at": "q = (1/11, 0, 0)", "equivalent_wavevectors": 2, "frequency_cm-1": 15, "speed_km_per_s": 2.7, "lifetime_ps": 40, "percent_of_heat": 1.7}], "heat_capacity_weighted_anharmonic_linewidth_percent_of_frequency": 4.6, "cubic_forces_at_classical_thermal_displacements_percent_of_harmonic": 24, "four_phonon_percent_of_heat_carrying_phonons_scattering": 13, "tunnelling_percent_of_conductivity": 15}, "ground_state": {"method": "r²SCAN", "program": "dft", "energy_above_hull_meV_per_atom": 1, "magnetic_order": "none"}, "notes_on_the_results": {"notes": ["The conductivity would be 15% higher without four-phonon scattering, and unchanged in the relaxation-time approximation.", "Our own correction for the longest sound waves, which phono3py's mesh samples poorly, gives 9% of the conductivity.", "The grains' walls are taken to scatter every phonon. The conductivity in grains includes 0.20 W/(m K) of tunnelling, which was calculated again with the walls' scattering added to the modes' widths. The values by axis within one grain include tunnelling.", "Tunnelling isn't calculated again for the mean values without four-phonon scattering and with one isotope of each element, but is held at 0.20 W/(m K).", "By the fitted force constants, the lowest optical mode at Γ is 64 cm⁻¹, moving the atoms mostly along b, with 100% of its kinetic energy on Ag; and the lowest mode of the waves that double the cell, at q = (1/2, 0, 0), is 43 cm⁻¹, moving the atoms mostly along b, with 63% of its kinetic energy on Ag, 23% on As and 15% on Na (14% on Na1). A mode can be low because its atoms are heavy, so these shares needn't show which atom is held most loosely.", "At 300 K its phonons are strongly damped. Heat then also shifts their frequencies, which is left out, and can change the value by a third or more.", "A separate calculation of its harmonic spectrum, by frozen waves, found no imaginary mode at its own wavevectors.", "The remaining notes are on the crystal's structure and ground state.", "At its size, the gap in r²SCAN is typically 20 to 40% too narrow, by our tests, and can be under half the real one."]}, "run_times": {"this_property": ["Drawing of randomly displaced supercells: 1 s on 4 vCPUs (Intel Xeon).", "r²SCAN single point, 60 runs: from 7 s (40 atoms, 9 k-points) to 36 s (40 atoms, 16 k-points) on 16 vCPUs (Intel Xeon), summing to 17 min.", "r²SCAN single point, 122 runs: from 12 s (24 atoms, 2×2×2 k-mesh) to 69 s (32 atoms, 12 k-points) on 4 vCPUs (Intel Xeon), summing to 65 min.", "r²SCAN DFPT permittivity and Born charges with their ground state (8 atoms, 144 k-points, 480-point k-mesh for the density and further k-points of its own for the field's response): 48 s on 16 vCPUs (Intel Xeon).", "phono3py and FourPhonon, phonon Boltzmann transport with three-phonon scattering and randomly sampled four-phonon processes, after a fit of force constants to given forces (8 atoms, 1,386 three-phonon q-points): 5.2 min on 16 vCPUs (AMD EPYC).", "Together these used 10 vCPU-hours."]}}